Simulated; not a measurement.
{"formula": "InAl7N8", "space_group": "Cm", "property": "shifts of the vibrations at Γ with pressure", "method": {"name": "harmonic modes at Γ, from force constants by perturbation theory in r²SCAN, in cells with 2% less and more volume, with the shape and atoms relaxed", "program": "The DFT code, with our own scripts for the modes and their slopes", "known_error": "In our tests on 14 insulators without moments, half of 62 measured slopes, all under 10 cm⁻¹ per GPa, were met within 0.4, and nine in ten within 1.1."}, "notes": ["A Grüneisen parameter is −d ln ν/d ln V, and a slope is that times the frequency over the bulk modulus, both at zero pressure and 0 K.", "In our tests, two codes' Grüneisen parameters differed by up to 0.15 for lines above 170 cm⁻¹, and mostly by up to 0.4 for those from 90 to 150, and none under 90 was compared. For a line near 90 cm⁻¹ that pressure softens fast, they were −5.9 and −4.4.", "Polar modes are taken at their transverse frequencies.", "The cell's angles change too, so the axes' changes needn't add up to the volume's.", "The remaining notes are on the crystal's structure and ground state.", "The gap in r²SCAN is typically 20 to 30% too narrow, by our tests."], "structure": {"cell": {"a": 10.17, "b": 6.314, "c": 7.463, "beta": 132.77}, "sites": [["In", "2a", 0, 0, 0], ["Al", "2a", 0.0872, 0, 0.6678], ["Al", "2a", 0.5007, 0, 0.0077], ["Al", "2a", 0.5767, 0, 0.6676], ["Al", "4b", 0.2497, 0.2528, 0.5039], ["Al", "4b", 0.3372, 0.2498, 0.1753], ["N", "2a", 0.2086, 0, 0.0022], ["N", "2a", 0.277, 0, 0.6696], ["N", "2a", 0.6919, 0, 0.0059], ["N", "2a", 0.7505, 0, 0.6437], ["N", "4b", 0.0273, 0.2674, 0.1858], ["N", "4b", 0.4389, 0.2528, 0.5055]], "relaxed_in": "r²SCAN", "starting_structure": "an ordered model of a disordered alloy, made by putting other elements into a structure from the Materials Project or the Crystallography Open Database and relaxing it with the learned potential PET-OMat"}, "values": {"highest_mode_slope_cm-1_per_GPa": 4.6, "highest_mode_gruneisen_parameter": 1.21, "least_gruneisen_parameter_of_modes_from_50_cm-1": -0.4, "modes": [{"frequency_cm-1": 147, "symmetry": "A″", "allowed_in": "Raman and infrared", "gruneisen_parameter": -0.4, "slope_cm-1_per_GPa": -0.3, "kinetic_energy_and_motion": "In 57%, Al 27%, N 16%"}, {"frequency_cm-1": 154, "symmetry": "A′", "allowed_in": "Raman and infrared", "gruneisen_parameter": -0.3, "slope_cm-1_per_GPa": -0.2, "kinetic_energy_and_motion": "In 57%, Al 26%, N 16%"}, {"frequency_cm-1": 164, "symmetry": "A′", "allowed_in": "Raman and infrared", "gruneisen_parameter": 0.1, "slope_cm-1_per_GPa": 0.1, "kinetic_energy_and_motion": "In 60%, Al 26%"}, {"frequency_cm-1": 232, "symmetry": "A″", "allowed_in": "Raman and infrared", "gruneisen_parameter": -0.24, "slope_cm-1_per_GPa": -0.3, "kinetic_energy_and_motion": "Al 70%, N 30%"}, {"frequency_cm-1": 260, "symmetry": "A′", "allowed_in": "Raman and infrared", "gruneisen_parameter": 0.09, "slope_cm-1_per_GPa": 0.1, "kinetic_energy_and_motion": "Al 71%, N 27%"}, {"frequency_cm-1": 269, "symmetry": "A″", "allowed_in": "Raman and infrared", "gruneisen_parameter": -0.1, "slope_cm-1_per_GPa": -0.1, "kinetic_energy_and_motion": "Al 72%, N 27%"}, {"frequency_cm-1": 280, "symmetry": "A′", "allowed_in": "Raman and infrared", "gruneisen_parameter": 0.01, "slope_cm-1_per_GPa": 0.0, "kinetic_energy_and_motion": "Al 76%, N 24%"}, {"frequency_cm-1": 283, "symmetry": "A″", "allowed_in": "Raman and infrared", "gruneisen_parameter": 0.03, "slope_cm-1_per_GPa": 0.0, "kinetic_energy_and_motion": "Al 77%, N 23%"}, {"frequency_cm-1": 295, "symmetry": "A′", "allowed_in": "Raman and infrared", "gruneisen_parameter": 0.34, "slope_cm-1_per_GPa": 0.5, "kinetic_energy_and_motion": "Al 80%, N 19%"}, {"frequency_cm-1": 295, "symmetry": "A″", "allowed_in": "Raman and infrared", "gruneisen_parameter": 0.07, "slope_cm-1_per_GPa": 0.1, "kinetic_energy_and_motion": "Al 75%, N 24%"}, {"frequency_cm-1": 301, "symmetry": "A′", "allowed_in": "Raman and infrared", "gruneisen_parameter": 0.16, "slope_cm-1_per_GPa": 0.2, "kinetic_energy_and_motion": "Al 78%, N 22%"}, {"frequency_cm-1": 302, "symmetry": "A″", "allowed_in": "Raman and infrared", "gruneisen_parameter": 0.15, "slope_cm-1_per_GPa": 0.2, "kinetic_energy_and_motion": "Al 78%, N 22%"}, {"frequency_cm-1": 336, "symmetry": "A″", "allowed_in": "Raman and infrared", "gruneisen_parameter": 0.17, "slope_cm-1_per_GPa": 0.3, "kinetic_energy_and_motion": "Al 79%, N 20%"}, {"frequency_cm-1": 382, "symmetry": "A′", "allowed_in": "Raman and infrared", "gruneisen_parameter": 0.59, "slope_cm-1_per_GPa": 1.1, "kinetic_energy_and_motion": "Al 84%"}, {"frequency_cm-1": 465, "symmetry": "A′", "allowed_in": "Raman and infrared", "gruneisen_parameter": 0.87, "slope_cm-1_per_GPa": 2.0, "kinetic_energy_and_motion": "Al 74%, N 19%"}, {"frequency_cm-1": 498, "symmetry": "A′", "allowed_in": "Raman and infrared", "gruneisen_parameter": 0.99, "slope_cm-1_per_GPa": 2.5, "kinetic_energy_and_motion": "Al 78%, N 20%"}, {"frequency_cm-1": 509, "symmetry": "A″", "allowed_in": "Raman and infrared", "gruneisen_parameter": 1.06, "slope_cm-1_per_GPa": 2.7, "kinetic_energy_and_motion": "Al 71%, N 20%"}, {"frequency_cm-1": 516, "symmetry": "A′", "allowed_in": "Raman and infrared", "gruneisen_parameter": 1.08, "slope_cm-1_per_GPa": 2.8, "kinetic_energy_and_motion": "Al 88%"}, {"frequency_cm-1": 540, "symmetry": "A′", "allowed_in": "Raman and infrared", "gruneisen_parameter": 1.29, "slope_cm-1_per_GPa": 3.5, "kinetic_energy_and_motion": "Al 85%"}, {"frequency_cm-1": 544, "symmetry": "A′", "allowed_in": "Raman and infrared", "gruneisen_parameter": 1.25, "slope_cm-1_per_GPa": 3.4, "kinetic_energy_and_motion": "Al 82%, N 18%"}, {"frequency_cm-1": 551, "symmetry": "A″", "allowed_in": "Raman and infrared", "gruneisen_parameter": 1.27, "slope_cm-1_per_GPa": 3.5, "kinetic_energy_and_motion": "Al 89%"}, {"frequency_cm-1": 592, "symmetry": "A′", "allowed_in": "Raman and infrared", "gruneisen_parameter": 1.37, "slope_cm-1_per_GPa": 4.1, "kinetic_energy_and_motion": "N 68%, Al 31%; stretches Al–N"}, {"frequency_cm-1": 599, "symmetry": "A″", "allowed_in": "Raman and infrared", "gruneisen_parameter": 1.76, "slope_cm-1_per_GPa": 5.3, "kinetic_energy_and_motion": "N 78%, Al 22%; stretches Al–N"}, {"frequency_cm-1": 609, "symmetry": "A′", "allowed_in": "Raman and infrared", "gruneisen_parameter": 1.6, "slope_cm-1_per_GPa": 4.9, "kinetic_energy_and_motion": "N 75%, Al 24%; stretches Al–N"}, {"frequency_cm-1": 611, "symmetry": "A′", "allowed_in": "Raman and infrared", "gruneisen_parameter": 1.58, "slope_cm-1_per_GPa": 4.8, "kinetic_energy_and_motion": "N 74%, Al 25%; stretches Al–N"}, {"frequency_cm-1": 617, "symmetry": "A″", "allowed_in": "Raman and infrared", "gruneisen_parameter": 1.65, "slope_cm-1_per_GPa": 5.1, "kinetic_energy_and_motion": "N 72%, Al 28%; stretches Al–N"}, {"frequency_cm-1": 618, "symmetry": "A′", "allowed_in": "Raman and infrared", "gruneisen_parameter": 1.4, "slope_cm-1_per_GPa": 4.3, "kinetic_energy_and_motion": "N 73%, Al 26%; stretches Al–N"}, {"frequency_cm-1": 624, "symmetry": "A″", "allowed_in": "Raman and infrared", "gruneisen_parameter": 1.66, "slope_cm-1_per_GPa": 5.2, "kinetic_energy_and_motion": "N 78%, Al 22%; stretches Al–N"}, {"frequency_cm-1": 634, "symmetry": "A′", "allowed_in": "Raman and infrared", "gruneisen_parameter": 1.52, "slope_cm-1_per_GPa": 4.8, "kinetic_energy_and_motion": "N 77%, Al 22%; stretches Al–N"}, {"frequency_cm-1": 637, "symmetry": "A″", "allowed_in": "Raman and infrared", "gruneisen_parameter": 1.51, "slope_cm-1_per_GPa": 4.8, "kinetic_energy_and_motion": "N 81%, Al 18%; stretches Al–N"}, {"frequency_cm-1": 639, "symmetry": "A′", "allowed_in": "Raman and infrared", "gruneisen_parameter": 1.38, "slope_cm-1_per_GPa": 4.4, "kinetic_energy_and_motion": "N 74%, Al 25%; stretches Al–N"}, {"frequency_cm-1": 651, "symmetry": "A″", "allowed_in": "Raman and infrared", "gruneisen_parameter": 1.35, "slope_cm-1_per_GPa": 4.4, "kinetic_energy_and_motion": "N 69%, Al 31%; stretches Al–N"}, {"frequency_cm-1": 651, "symmetry": "A′", "allowed_in": "Raman and infrared", "gruneisen_parameter": 1.35, "slope_cm-1_per_GPa": 4.4, "kinetic_energy_and_motion": "N 75%, Al 24%; stretches Al–N"}, {"frequency_cm-1": 655, "symmetry": "A′", "allowed_in": "Raman and infrared", "gruneisen_parameter": 1.35, "slope_cm-1_per_GPa": 4.4, "kinetic_energy_and_motion": "N 67%, Al 33%; stretches Al–N"}, {"frequency_cm-1": 665, "symmetry": "A″", "allowed_in": "Raman and infrared", "gruneisen_parameter": 1.42, "slope_cm-1_per_GPa": 4.7, "kinetic_energy_and_motion": "N 70%, Al 30%; stretches Al–N"}, {"frequency_cm-1": 678, "symmetry": "A″", "allowed_in": "Raman and infrared", "gruneisen_parameter": 1.32, "slope_cm-1_per_GPa": 4.5, "kinetic_energy_and_motion": "N 75%, Al 25%; stretches Al–N"}, {"frequency_cm-1": 684, "symmetry": "A′", "allowed_in": "Raman and infrared", "gruneisen_parameter": 1.38, "slope_cm-1_per_GPa": 4.7, "kinetic_energy_and_motion": "N 84%, Al 16%; stretches Al–N"}, {"frequency_cm-1": 694, "symmetry": "A″", "allowed_in": "Raman and infrared", "gruneisen_parameter": 1.48, "slope_cm-1_per_GPa": 5.1, "kinetic_energy_and_motion": "N 77%, Al 23%; stretches Al–N"}, {"frequency_cm-1": 709, "symmetry": "A′", "allowed_in": "Raman and infrared", "gruneisen_parameter": 1.19, "slope_cm-1_per_GPa": 4.2, "kinetic_energy_and_motion": "N 94%; stretches Al–N"}, {"frequency_cm-1": 713, "symmetry": "A′", "allowed_in": "Raman and infrared", "gruneisen_parameter": 1.23, "slope_cm-1_per_GPa": 4.4, "kinetic_energy_and_motion": "N 89%; stretches Al–N"}, {"frequency_cm-1": 719, "symmetry": "A″", "allowed_in": "Raman and infrared", "gruneisen_parameter": 1.22, "slope_cm-1_per_GPa": 4.4, "kinetic_energy_and_motion": "N 89%; stretches Al–N"}, {"frequency_cm-1": 724, "symmetry": "A′", "allowed_in": "Raman and infrared", "gruneisen_parameter": 1.16, "slope_cm-1_per_GPa": 4.2, "kinetic_energy_and_motion": "N 98%; stretches Al–N"}, {"frequency_cm-1": 733, "symmetry": "A′", "allowed_in": "Raman and infrared", "gruneisen_parameter": 1.12, "slope_cm-1_per_GPa": 4.1, "kinetic_energy_and_motion": "N 97%"}, {"frequency_cm-1": 742, "symmetry": "A″", "allowed_in": "Raman and infrared", "gruneisen_parameter": 1.23, "slope_cm-1_per_GPa": 4.6, "kinetic_energy_and_motion": "N 92%; stretches Al–N"}, {"frequency_cm-1": 759, "symmetry": "A′", "allowed_in": "Raman and infrared", "gruneisen_parameter": 1.21, "slope_cm-1_per_GPa": 4.6, "kinetic_energy_and_motion": "N 87%; stretches Al–N"}], "bulk_modulus_GPa": 199, "percent_change_of_axes_for_1_percent_of_volume": {"a": 0.35, "b": 0.34, "c": 0.34}}, "ground_state": {"method": "r²SCAN", "program": "dft", "energy_above_hull_meV_per_atom": 46, "magnetic_order": "none"}, "notes_on_the_results": {"notes": ["A separate calculation of its harmonic spectrum, by frozen waves, found no imaginary mode at its own wavevectors."]}, "run_times": {"this_property": ["r²SCAN relaxation in a fixed cell, 7 runs (16 atoms, 245 k-points): from 9 s (1 step) to 20 s (4 steps) on 16 vCPUs (AMD EPYC), summing to 1.7 min.", "r²SCAN DFPT Γ-point phonons with their ground state, 3 runs (16 atoms, 63 k-points): 19 to 22 s each on 16 vCPUs (AMD EPYC), summing to 63 s.", "Together these used 43 vCPU-minutes."]}}